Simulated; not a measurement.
{"formula": "HgSe", "space_group": "P3_221", "property": "point defect", "of": {"defect": "interstitial Hg"}, "method": {"name": "DD-RSH-CAM supercell at one k-point, with the atoms held where r²SCAN+rVV10 left them after a search in PBEsol, and corrected for its size", "program": "VASP 6.6.1, with our DFT code for the band gap and the permittivities, and pydefect 0.10.1 for the correction", "known_error": "This sort of defect wasn't checked systematically, but donors' levels deeper than 0.1 eV were 0.4 eV from measured ones on average, and anion vacancies' 0.2 eV."}, "notes": ["Charges from +2 to 0 were calculated, in a supercell of 54 atoms whose images lie 12.3 Å apart. There, at one mean-value k-point, away from Γ, VASP relaxed eight defect structures with PBEsol, and then, with r²SCAN+rVV10, the best at each charge that the defect held. A relaxation stops, often at its first step in the second functional, once it is predicted to gain under 4 meV more in the first or 8 meV in the second, and that gain is counted. One that runs out of steps may have up to 50 meV left. The size correction (after Kumagai and Oba) uses a static permittivity of 20 to 29 by axis.", "VASP then ran DD-RSH-CAM on four of the defect's structures and on the perfect cell, with the atoms held. Those are the states that were stable in r²SCAN or might become so, and the hybrid hasn't tested any other charge. The valence-band top is the perfect cell's highest level, moved by r²SCAN's step from its k-point to the true top, and the gap of 1.5 eV is DD-RSH-CAM's by our DFT code. These values leave out spin–orbit coupling, which narrows the ground state's gap by 0.02 eV. DD-RSH-CAM's share of exact exchange falls from 100% at short range to 10% at long range, which is the inverse of the crystal's electronic permittivity, and is half way between at 0.4 Å.", "Only the nearest neighbours are listed, so longer bonds may be left out.", "A shallow level's depth isn't the hybrid's own, since the model takes its mass and permittivity from the study in r²SCAN.", "The remaining notes are on the crystal's structure and ground state.", "Without spin–orbit coupling, a narrow gap in r²SCAN+rVV10 of a compound of Sb, Te, Hg or Tl can be too wide as well as too narrow."], "caution": "Some of these results are doubtful; see the notes after them.", "values": {"host_band_gap_eV": 1.48, "stable_charges": [2, 1, 0], "further_charges_may_be_stable": true, "transition_levels": [{"charges": "+2/+1", "above_valence_band_eV": 1.42, "below_conduction_band_eV": 0.06, "kind": "shallow donor"}, {"charges": "+1/0", "above_valence_band_eV": 1.47, "below_conduction_band_eV": 0.01, "kind": "shallow donor"}]}, "structure": {"cell": {"a": 4.299, "c": 9.793}, "sites": [["Hg", "3a", 0.3041, 0, "2/3"], ["Se", "3b", 0.4857, 0, "1/6"]], "relaxed_in": "r²SCAN+rVV10", "starting_structure": "a calculated one from the Materials Project"}, "ground_state": {"method": "r²SCAN+rVV10", "program": "our DFT code", "energy_above_hull_meV_per_atom": 0, "magnetic_order": "none"}, "notes_on_the_results": {"notes": ["As the Fermi level rises through the gap, the defect's charge goes from +2 to +1, then 0. (+2/+1) is shallow: no deeper state of its electron was found, and a hydrogen-like model with a calculated band mass of 0.57 free-electron masses binds it by roughly 0.06 eV. (+1/0) is shallow: no deeper state of its electron was found, and a hydrogen-like model with a calculated band mass of 0.57 free-electron masses binds it by roughly 0.015 eV. No negative state was found to be stable in the gap.", "Counting from the valence-band top, the study from r²SCAN+rVV10's energies, in HSE06's gap of 1.4 eV, has (+2/+1) shallow, about 0.06 eV from the conduction-band bottom by a hydrogen-like model; (+1/0) at 1.37 eV. That puts (+1/0) 0.05 eV below HSE06's conduction-band bottom.", "At a charge of +2, it has 3 Se at 2.55 to 2.99 Å and 2 Hg at 2.96 to 3.11 Å, and one Hg atom has moved 1.3 Å away from it.", "No run was made at a negative charge, since the search stops where PBEsol shows no level of the defect's own for more electrons, so such a state isn't ruled out."]}, "run_times": {"this_property": ["Our DFT code, r²SCAN DFPT permittivity and Born charges with their ground state (6 atoms, 196 k-points, further k-points of its own for the field's response): 83 s on 4 vCPUs (Intel Xeon 6975P-C).", "Our DFT code, RPA@r²SCAN dielectric matrix at one q-point with its ground state (6 atoms, 4 k-points, 654 empty bands, 150 eV screening cutoff): 9 s on 16 vCPUs (AMD EPYC).", "Our DFT code, DD-RSH-CAM single point (6 atoms, 144 k-points): 43 s on 16 vCPUs (AMD EPYC).", "Our DFT code, DD-RSH-CAM's screened stand-in single point with band energies (6 atoms, 144 k-points, bands at 2 k-points): 75 s on 16 vCPUs (AMD EPYC).", "Our DFT code, r²SCAN single point, 2 runs (6 atoms): 6 s (81 k-points) and 8 s (243 k-points) on 4 vCPUs.", "Our DFT code, r²SCAN single point with band energies, 5 runs (6 atoms): from 3 s (81 k-points, bands at 19 k-points) to 16 s (81 k-points, bands at 69 k-points) on 4 vCPUs, summing to 39 s.", "Our DFT code, HSE06 single point with band energies (6 atoms, 144 k-points, bands at 2 k-points): 47 s on 16 vCPUs (AMD EPYC).", "Our DFT code, r²SCAN DFPT Γ-point phonons, permittivity and Born charges with their ground state (6 atoms, 196 k-points, further k-points of its own for the field's response): 79 s on 4 vCPUs (AMD EPYC 9R45).", "pydefect, finite-size charge corrections, 11 runs: 2 to 4 s each on 4 vCPUs, summing to 25 s.", "Its runs, timed or not, include those on the perfect crystal, and the semilocal search for the defect's structures."]}}